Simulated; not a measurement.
{"formula": "HfB2O5", "space_group": "P2_1/c", "property": "relaxed structure and ground state", "method": {"name": "vdW-DF3-opt2", "program": "VASP 6.6.1", "in_general": "The crystal is relaxed with density functional theory in VASP, a plane-wave PAW code, using vdW-DF3-opt2, a nonlocal van der Waals functional, with spin. DFT starts from a learned potential's guess (PET-MAD or PET-OMat) where that lies near the starting structure, and from the starting structure too where the guess goes far. A few collinear magnetic orders are tried wherever a moment survives, and the relaxation keeps the starting symmetry unless such an order lowers it. All this is at 0 K, for perfectly ordered crystals, without zero-point energy, spin–orbit coupling or a Hubbard U. VASP gives the energies, forces and stresses, and our own optimiser moves the atoms and the cell, with the stress corrected for the finite cutoff."}, "values": {"volume_Å3_per_atom": 8.52, "density_g_per_cm3": 6.82, "formation_energy_eV_per_atom": -3.007, "band_gap_eV": 4.37, "least_direct_gap_eV": 4.51, "magnetic_order": "none"}, "structure": {"cell": {"a": 4.387, "b": 6.92, "c": 8.984, "beta": 90.76}, "sites": [["Hf", "4e", 0.0014, 0.1128, 0.1708], ["B", "4e", 0.4638, 0.0865, 0.666], ["B", "4e", 0.4737, 0.7286, 0.5766], ["O", "4e", 0.2128, 0.59, 0.8213], ["O", "4e", 0.2325, 0.5959, 0.5319], ["O", "4e", 0.3024, 0.1553, 0.8077], ["O", "4e", 0.3283, 0.6056, 0.1507], ["O", "4e", 0.345, 0.2212, 0.5541]], "relaxed_in": "vdW-DF3-opt2", "starting_structure": "a calculated one from the Materials Project", "before_relaxation": {"space_group": "P2_1/c", "cell": {"a": 4.373, "b": 6.889, "c": 8.959, "beta": 90.62}, "sites": [["Hf", "4e", 0.0008, 0.1119, 0.1705], ["B", "4e", 0.464, 0.0869, 0.6668], ["B", "4e", 0.4731, 0.7287, 0.5762], ["O", "4e", 0.2123, 0.5904, 0.8201], ["O", "4e", 0.2306, 0.5965, 0.5317], ["O", "4e", 0.3034, 0.155, 0.8086], ["O", "4e", 0.329, 0.6052, 0.1508], ["O", "4e", 0.3464, 0.2224, 0.5553]]}}, "notes_on_the_results": {"notes": ["Relaxed HfB₂O₅: space group P2_1/c, 32 atoms in the primitive cell, 8.52 Å³ per atom, 6.82 g/cm³", "Neighbours: Hf has 8 O at 2.08 to 2.41 Å. B1 and B2 have 4 O at 1.42 to 1.54 Å. O1 and O2 have 1 B at 1.42 to 1.45 Å and 2 Hf at 2.08 to 2.26 Å. O3 has 2 B at 1.51 and 1.54 Å (112° apart) and 2 Hf at 2.29 and 2.41 Å. O4 and O5 have 2 B at 1.46 to 1.48 Å (121 to 125° apart) and 1 Hf at 2.17 to 2.18 Å. The shortest Hf–Hf distance is 3.44 Å.", "Formation energy: −3.007 eV per atom, from hcp Hf (space group P6_3/mmc), α-rhombohedral B (space group R-3m) and O₂ molecules.", "Magnetism: no moments survive from a start with parallel spins.", "Band gap (vdW-DF3-opt2): 4.37 eV, indirect, from the zone-boundary point k = (0.5, 0, 0) to Γ. The least direct gap is 4.51 eV, at Γ. Here k is in the reciprocal axes of the conventional cell."]}, "run_times": {"this_calculation": ["The learned potential PET-MAD, first guess at the structure, which DFT may not use (32 atoms): 17 s on 4 vCPUs (Intel Xeon).", "VASP, vdW-DF3-opt2 single point, 2 runs (32 atoms): 1.7 min (24 k-points, spin-polarised, light settings) and 1.9 min (72 k-points) on 32 vCPUs (AMD EPYC).", "The learned potential PET-OMat, finite-difference Hessian to precondition DFT's relaxation (32 atoms): 11 s on 4 vCPUs (Intel Xeon).", "VASP, vdW-DF3-opt2 relaxation (32 atoms, 24 k-points, 3 steps): 2.5 min on 32 vCPUs (AMD EPYC).", "VASP, vdW-DF3-opt2 single point with band energies (32 atoms, 36 k-points, bands at 114 k-points): 3.8 min on 32 vCPUs (AMD EPYC).", "Together these used 5.4 vCPU-hours."]}}